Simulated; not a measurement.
{"formula": "Cu3Ti(PO4)4", "space_group": "Pm", "property": "band gap", "method": {"name": "HSE06, without phonons or spin–orbit coupling", "program": "dft", "known_error": "In our tests on nine magnetic oxides of copper, HSE06's gap was always wider than the measured one, by 1.4 eV on average."}, "notes": ["Whether the gap is direct is judged in the zone of the magnetic cell, which is twice as large as the crystal's primitive cell and folds its bands.", "HSE06 can hold up moments and open a false gap in a compound of more than divalent copper that is really a metal.", "The remaining notes are on the crystal's structure and ground state.", "r²SCAN can choose the wrong magnetic order, or give one to a crystal that really has none."], "values": {"band_gap_eV": 1.49, "gap_type": "indirect", "least_direct_gap_eV": 1.61, "sizes_of_the_largest_moments_within_atomic_spheres_μB": {"Cu": 0.76}}, "structure": {"cell": {"a": 5.028, "b": 5.958, "c": 9.848, "beta": 91.3}, "sites": [["Cu", "1a", 0, 0, 0], ["Cu", "1a", 0.2621, 0, 0.4893], ["Cu", "1b", 0.5032, 0.5, 0.8809], ["Ti", "1b", 0.8541, 0.5, 0.4059], ["P", "1a", 0.436, 0, 0.8011], ["P", "1a", 0.8276, 0, 0.292], ["P", "1b", 0.3029, 0.5, 0.583], ["P", "1b", 0.9503, 0.5, 0.0775], ["O", "1a", 0.1285, 0, 0.3124], ["O", "1a", 0.1364, 0, 0.829], ["O", "1a", 0.4683, 0, 0.648], ["O", "1a", 0.7641, 0, 0.1388], ["O", "1b", 0.2683, 0.5, 0.7355], ["O", "1b", 0.5942, 0.5, 0.5475], ["O", "1b", 0.6481, 0.5, 0.0543], ["O", "1b", 1.0004, 0.5, 0.2338], ["O", "2c", 0.0916, 0.2991, 0.0141], ["O", "2c", 0.1385, 0.3088, 0.5122], ["O", "2c", 0.585, 0.1999, 0.8678], ["O", "2c", 0.6992, 0.2085, 0.36]], "relaxed_in": "r²SCAN", "starting_structure": "a calculated one from the Materials Project"}, "ground_state": {"method": "r²SCAN", "program": "dft", "energy_above_hull_meV_per_atom": 75, "band_gap_eV": 0.29, "magnetic_order": "antiferromagnetic"}, "run_times": {"this_property": ["HSE06 single point with band energies, 2 runs (48 atoms, 16 k-points, bands at 5 k-points, spin-polarised): 2.5 to 3.4 min each on 32 vCPUs (AMD EPYC)."]}}